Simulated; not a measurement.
{"formula": "LaPtZn", "space_group": "Pnma", "property": "electric field gradients and quadrupole couplings", "method": {"name": "r²SCAN", "program": "dft", "known_error": "These runs use's own PAW data, which differ from the ground state's."}, "notes": ["The gradients are for atoms at rest. Vzz is the tensor's principal value of largest size. A coupling is the size of eQVzz/h, for the isotope's tabulated quadrupole moment Q (Stone, IAEA, INDC(NDS)-0833, 2021).", "Spin–orbit coupling is left out, which can move the gradients at and beside Pt. In our tests it moved some heavy elements' by next to nothing, and Bi's in Bi₂Se₃ by over half.", "We haven't compared a gradient at Pt with measurement, so the known error doesn't cover it."], "caution": "Some of these results are doubtful; see the notes after them.", "values": {"sites": {"La": {"Vzz_1e21_V_per_m2": -5.04, "asymmetry": 0.86, "isotope": "139La", "quadrupole_coupling_size_MHz": 25.1, "highest_NQR_line_MHz": 4.95}, "Pt": {"Vzz_1e21_V_per_m2": 31.3, "asymmetry": 0.53, "Vzz_axis": "at 84° to its shortest bond (to Zn)"}, "Zn": {"Vzz_1e21_V_per_m2": -2.12, "asymmetry": 0.98, "isotope": "67Zn", "quadrupole_coupling_size_MHz": 6.25, "highest_NQR_line_MHz": 1.66}}}, "structure": {"cell": {"a": 7.199, "b": 4.356, "c": 8.205}, "sites": [["La", "4c", 0.0357, 0.25, 0.1924], ["Pt", "4c", 0.2665, 0.25, 0.8891], ["Zn", "4c", 0.1446, 0.25, 0.5669]], "relaxed_in": "r²SCAN", "starting_structure": "a calculated one from the Alexandria database"}, "ground_state": {"method": "r²SCAN", "program": "dft", "energy_above_hull_meV_per_atom": 0, "magnetic_order": "none"}, "notes_on_the_results": {"notes": ["By Löwdin's projections in the DFT code, Pt's d orbitals hold 9.11 electrons, and dxy + dx²−y² − (dxz + dyz)/2 − dz² is +0.03, with z along the axis of Vzz. These counts move charge from anions to cations, so they compare only between sites with like neighbours, and to about 0.03 electron. A positive imbalance makes Vzz more positive, but uneven p orbitals, which aren't counted, often outweigh it.", "The gradient at Pt is what is left of large parts that cancel.", "At La and Zn, a coarser mesh of k-points may change the gradient by up to a quarter, or by 0.04 × 10²¹ V/m² where it is small.", "Where the asymmetry is near 1, Vzz's sign and axis say little."]}, "run_times": {"this_property": ["r²SCAN single point with electric field gradients (12 atoms, 756 k-points): 3.1 min on 4 vCPUs (Intel Xeon).", "r²SCAN single point with electric field gradients on a coarser k-mesh as a check (12 atoms, 360 k-points): 45 s on 4 vCPUs (Intel Xeon).", "r²SCAN single point (12 atoms, 360 k-points): 13 s on 16 vCPUs (AMD EPYC).", "Together these used 19 vCPU-minutes."]}}